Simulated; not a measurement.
{"material": "amorphous Hf₆₂Sc₂₄Al₁₄ oxide", "family": "amorphous high-κ oxides", "design": {"base": "Hf", "second": "Al", "second_percent": 14, "third": "Sc", "third_percent": 24, "fourth": null, "fourth_percent": 0, "nitrogen": 0}, "nominal_atomic_percent": {"Al": 4.98, "Hf": 22.06, "O": 64.41, "Sc": 8.54}, "method": "One cell of this glass, which learned potentials quenched from the melt and DFT then relaxed. One cell's values scatter about the glass's. Springs kept the hot anions from pairing. So fast a quench leaves more disorder than a real glass has, and the composition may really crystallise or unmix. VASP then calculated the cells in r²SCAN+rVV10 at one k-point, without spin. A cell counts as relaxed if no force is over 0.15 eV/Å. A learned potential proposes how the ions follow a strain or a field, and directions in which it slides are pinned. That can leave one cell's modulus a fifth too high. The moduli are Voigt's averages, an upper bound. Neighbours are counted within 1.32 times the cation's usual distance to its three nearest anions, and their means are over the cations. The mean bond length averages each kind of bond's median. The formation energy is from the elements' crystals and molecules, whose runs had their own cutoff and k-meshes, with no correction. The electrons' responses are plain r²SCAN's. The spectrum is of independent electrons on a finer mesh, with the empty bands raised by HSE06's shift. Tauc's line is fitted where α is 30,000 to 200,000 per cm, and no gap is given where it ends well below the cells' lowest transitions. The index is at 633 nm, from ε∞ in a finite field, with that spectrum's dispersion.", "check_against_measurements": {"summary": "Against measurements on dense films and bulk glasses of oxides and oxynitrides, this method's mean error, and its root-mean-square error in a change, were: density 1% low and 5% (45 cases); Young's modulus 18% low and 21% (29 cases); index 1% high and 3% (34 cases); dielectric constant κ 3% low and 37% (76 cases); Tauc gap 13% low and 23% (31 cases, and 1 with no value). Over amorphous materials of all sorts, they were 1% high and 2% for 50 bond lengths, and 1% high and 13% for 53 coordination numbers. No formation energy or thermal conductivity was compared.", "properties": {"density": {"bar": "met", "least_change_taken_as_resolved": "12%"}, "Young's modulus": {"bar": "missed, with an error in a change of 21% (23% among films), against a bar of 11% and 64% for predicting no change", "least_change_taken_as_resolved": "26%"}, "refractive index": {"bar": "missed, with an error in a change of 4.1% among films, against a bar of 3.5% and 19% for predicting no change", "least_change_taken_as_resolved": "7%"}, "dielectric constant κ": {"bar": "missed, with an error in a change of 37% (45% among films), against a bar of 15% and 90% for predicting no change", "least_change_taken_as_resolved": "57%"}, "Tauc gap": {"bar": "missed, with an error in a change of 23%, against a bar of 9% and 39% for predicting no change", "least_change_taken_as_resolved": "26%"}, "mean bond length": {"bar": "missed, with an error in a change of 2.7% among films, against a bar of 2% and 22% for predicting no change", "least_change_taken_as_resolved": "4%"}, "mean coordination number": {"bar": "missed, with an error in a change of 13% (15% among films), against a bar of 10% and 69% for predicting no change", "least_change_taken_as_resolved": "17%"}}}, "atoms_in_the_cell": {"Al": 5, "Hf": 22, "O": 65, "Sc": 9}, "density_g_per_cm3": 7.461, "youngs_modulus_gpa": 141.17, "mean_coordination": 6.056, "mean_bond_length_angstrom": 2.076, "formation_energy_ev_per_atom": -3.676, "bulk_modulus_gpa": 131.872, "shear_modulus_gpa": 53.41, "failures": [], "structure_from_the_learned_potential": {"cubic_cell_side_angstrom": 10.712, "positions_angstrom": {"Al": [[1.168, 3.588, 3.607], [6.477, 7.567, 7.766], [10.134, 3.481, 1.05], [3.898, 6.927, 5.947], [4.749, 4.317, 7.198]], "Hf": [[3.384, 9.726, 6.086], [0.225, 0.482, 9.817], [0.852, 7.049, 0.019], [3.953, 5.02, 2.979], [0.736, 8.882, 7.668], [8.239, 0.088, 7.28], [9.301, 6.275, 7.354], [2.633, 2.347, 0.67], [7.743, 2.115, 10.143], [7.319, 3.14, 2.624], [6.88, 10.587, 4.362], [1.908, 4.11, 6.37], [7.811, 5.827, 0.099], [0.114, 4.046, 8.943], [7.922, 2.955, 6.397], [8.818, 8.07, 4.719], [5.018, 8.122, 3.7], [2.53, 9.787, 0.553], [10.27, 9.925, 2.299], [8.759, 8.584, 9.894], [5.161, 4.037, 10.49], [5.154, 7.788, 0.509]], "O": [[7.87, 9.52, 5.83], [4.2, 0.006, 7.681], [7.166, 4.054, 9.867], [7.899, 6.691, 8.861], [6.306, 4.24, 6.414], [10.524, 4.052, 2.652], [9.031, 6.057, 4.459], [3.125, 7.981, 4.785], [7.173, 1.545, 8.209], [2.235, 2.585, 2.714], [2.312, 0.766, 9.974], [5.685, 9.143, 2.101], [1.128, 9.166, 9.765], [4.858, 6.115, 4.648], [7.174, 7.934, 0.25], [5.722, 4.203, 3.251], [9.49, 1.406, 6.453], [10.027, 7.919, 6.399], [0.849, 2.889, 5.179], [0.979, 0.469, 1.198], [9.477, 10.111, 0.354], [9.681, 4.726, 10.546], [5.002, 9.928, 4.673], [2.327, 4.834, 4.252], [5.777, 5.813, 0.608], [10.309, 7.368, 8.89], [9.667, 9.977, 8.495], [3.649, 3.03, 6.839], [6.811, 0.333, 10.439], [3.406, 5.546, 6.832], [1.311, 9.553, 5.87], [3.68, 0.841, 1.563], [9.509, 7.164, 0.661], [7.225, 9.174, 8.358], [0.817, 2.993, 0.072], [0.42, 0.325, 3.757], [4.523, 9.76, 10.631], [2.911, 9.42, 2.632], [2.994, 7.615, 10.667], [5.132, 7.992, 6.574], [7.516, 6.758, 6.436], [6.668, 1.211, 2.927], [8.091, 5.036, 1.976], [2.613, 8.044, 7.52], [2.778, 0.756, 5.258], [4.756, 5.024, 8.791], [3.92, 2.592, 9.764], [4.025, 6.932, 2.316], [8.024, 3.535, 4.506], [1.158, 0.305, 7.839], [9.651, 2.021, 9.397], [6.126, 2.563, 0.891], [10.461, 8.048, 3.457], [5.204, 7.663, 9.127], [6.998, 1.227, 5.755], [3.632, 4.163, 1.157], [8.524, 9.769, 3.36], [1.598, 5.532, 9.574], [6.921, 7.56, 3.966], [1.112, 6.204, 1.878], [8.776, 2.388, 1.274], [0.959, 8.659, 1.42], [1.363, 2.896, 7.938], [9.057, 4.189, 7.622], [0.507, 5.282, 7.199]], "Sc": [[1.812, 7.754, 3.048], [5.582, 10.173, 9.025], [6.933, 5.554, 4.749], [5.619, 0.378, 1.334], [9.847, 6.035, 2.597], [2.416, 0.617, 3.287], [3.339, 6.628, 8.851], [0.662, 0.846, 5.768], [2.963, 1.573, 8.181]]}}, "structure_relaxed_by_dft": {"cubic_cell_side_angstrom": 10.701, "positions_angstrom": {"Al": [[1.151, 3.584, 3.62], [6.489, 7.522, 7.745], [10.151, 3.488, 1.029], [3.866, 6.883, 5.959], [4.77, 4.301, 7.199]], "Hf": [[3.348, 9.698, 6.065], [0.233, 0.471, 9.785], [0.834, 7.051, 0.023], [3.937, 4.991, 3.0], [0.71, 8.87, 7.649], [8.166, 0.103, 7.26], [9.301, 6.273, 7.361], [2.666, 2.373, 0.664], [7.752, 2.097, 10.115], [7.33, 3.126, 2.614], [6.845, 10.584, 4.342], [1.917, 4.094, 6.37], [7.815, 5.856, 0.111], [0.127, 4.049, 8.938], [7.946, 2.948, 6.425], [8.785, 8.057, 4.721], [5.019, 8.085, 3.739], [2.512, 9.786, 0.568], [10.24, 9.914, 2.29], [8.703, 8.623, 9.889], [5.198, 4.034, 10.473], [5.124, 7.774, 0.599]], "O": [[7.843, 9.513, 5.8], [4.158, 10.633, 7.684], [7.21, 4.058, 9.906], [7.865, 6.697, 8.857], [6.325, 4.242, 6.423], [10.499, 4.038, 2.654], [9.037, 6.031, 4.48], [3.11, 7.939, 4.787], [7.324, 1.772, 8.121], [2.253, 2.618, 2.712], [2.314, 0.788, 9.968], [5.665, 9.147, 2.156], [1.121, 9.154, 9.753], [4.838, 6.067, 4.662], [7.128, 7.972, 0.26], [5.714, 4.186, 3.208], [9.474, 1.361, 6.412], [10.004, 7.915, 6.397], [0.844, 2.874, 5.18], [0.966, 0.477, 1.188], [9.455, 10.138, 0.347], [9.732, 4.79, 10.561], [4.981, 9.896, 4.706], [2.299, 4.837, 4.274], [5.776, 5.83, 0.57], [10.272, 7.375, 8.898], [9.627, 9.989, 8.475], [3.672, 3.012, 6.819], [6.76, 0.3, 10.252], [3.399, 5.514, 6.862], [1.279, 9.523, 5.834], [3.688, 0.856, 1.567], [9.472, 7.205, 0.667], [7.21, 9.145, 8.299], [0.884, 3.075, 0.085], [0.434, 0.317, 3.728], [4.499, 9.729, 10.699], [2.886, 9.412, 2.644], [2.985, 7.616, 10.68], [5.119, 7.935, 6.577], [7.531, 6.752, 6.417], [6.665, 1.208, 2.897], [8.07, 5.05, 1.982], [2.59, 8.005, 7.496], [2.762, 0.748, 5.251], [4.799, 5.049, 8.785], [3.963, 2.595, 9.72], [4.042, 6.901, 2.327], [7.995, 3.521, 4.484], [1.155, 0.284, 7.813], [9.709, 2.064, 9.433], [6.14, 2.504, 0.837], [10.42, 8.038, 3.451], [5.184, 7.738, 9.132], [6.968, 1.212, 5.756], [3.679, 4.159, 1.153], [8.504, 9.766, 3.361], [1.621, 5.581, 9.543], [6.92, 7.5, 3.936], [1.11, 6.206, 1.897], [8.782, 2.411, 1.25], [0.943, 8.657, 1.422], [1.402, 2.898, 7.959], [9.066, 4.197, 7.645], [0.516, 5.285, 7.182]], "Sc": [[1.77, 7.755, 3.08], [5.446, 9.895, 9.002], [6.936, 5.49, 4.734], [5.63, 0.396, 1.26], [9.822, 6.014, 2.612], [2.425, 0.631, 3.275], [3.337, 6.623, 8.854], [0.639, 0.832, 5.745], [2.994, 1.565, 8.168]]}}, "run_times": ["melt and quench on the learned potential PET-MAD-S 1.6 (with VASP's single points, to correct its pressure), 6 runs (96 to 104 atoms): 7,097 to 10,346 s each on 4 vCPUs (AMD EPYC).", "r²SCAN+rVV10 relaxation in VASP, 6 runs (96 to 104 atoms): 332 to 1,510 s each on 16 vCPUs (AMD EPYC, Intel Xeon).", "r²SCAN response to a field in VASP, 4 runs (96 to 104 atoms): 1,127 to 2,661 s each on 16 vCPUs (AMD EPYC, Intel Xeon).", "r²SCAN+rVV10 force constants in VASP, 4 runs (96 to 104 atoms): 804 to 1,437 s each on 16 vCPUs (AMD EPYC, Intel Xeon).", "r²SCAN+rVV10 elastic constants in VASP, 6 runs (96 to 104 atoms): 937 to 1,968 s each on 16 vCPUs (AMD EPYC).", "HSE06 levels in VASP, 4 runs (96 to 104 atoms): 311 to 473 s each on 16 vCPUs (AMD EPYC, Intel Xeon).", "r²SCAN optical spectrum in VASP, 4 runs (96 to 104 atoms): 871 to 1,238 s each on 16 vCPUs (AMD EPYC, Intel Xeon)."]}